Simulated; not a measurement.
{"subject": "a clean grain boundary", "material": "Au (fcc)", "boundary": "Σ17 (410)[001] symmetric tilt boundary", "method": "Plane-wave PAW DFT in our DFT code, at 0 K, without vibrations or spin–orbit coupling. The cell is a periodic bicrystal of 102 atoms, with two equivalent boundaries about 13 Å apart. r²SCAN relaxed its atoms (to 0.01 eV/Å, from a shaken start in place of the program's test for saddles) and its third vector, with the other two held at r²SCAN's bulk lattice. The boundary's energy is the bicrystal's excess over the perfect crystal, on the same k-points in the plane. The work of separation is the energy to part one boundary into two faces in the same repeat, so it has no plastic work and no larger reconstruction. The faces are as the cut leaves them, and may keep part of the boundary. r²SCAN relaxed the faces on a coarser mesh, and their energy is on the bicrystal's. The values in PBEsol and RPBE are single points on r²SCAN's structures, scaled evenly to each method's own bulk volume. The bicrystal's mesh has 48 k-points, a Gaussian smearing of 0.15 eV is extrapolated to none, and the smooth cutoff's middle is 450 eV in r²SCAN, 450 eV in PBEsol and 450 eV in RPBE. The search for lower electronic states was on for these energies.", "search": "Potentials only proposed the structures. 1,834 trials, many with annealing, varied the grains' slide and the boundary's number of atoms, in repeats of up to 2 coincidence cells. Most ran on the learned potential NEP89, and the learned potential PET-MAD ranked the best. The first two searches, which were independent, ended on the same energy. r²SCAN relaxed 9 candidates, and this is the lowest that ended soundly, or the simplest within 0.003 J/m² plus 0.7% of it. The cut is the weakest that the potential found among 91 flat and wavy ones, with the two weakest compared in r²SCAN.", "lab_check": "This sort missed its lab check, of clean boundaries in metals. The median of three of our higher-energy boundaries stood for a polycrystal. The energies were measured hot, and ours are at 0 K. Works of separation are unchecked.", "our_tests": "These are of samples from all our crystals. Of 62 boundaries searched again, about three times as long and from other seeds, 4 fell by 3 to 5% in energy and no other by over 1%. In 30, grains 1.7 times as thick changed the energy by 1.3% on average (at most 6.5%), and the excess volume by 0.03 Å (10% of its mean). Relaxing 13 again, with no symmetry and the program's own tolerances and test for saddles, left 12 within 0.5%, while one grain of the other transformed. On six, VASP's r²SCAN was within 3% of our DFT code's in the work of separation, and in the energy within 4%, or 0.003 J/m² for a twin of 0.02.", "geometry": {"relation": "The upper grain is the lower one turned by 180° about the boundary's normal.", "disorientation_deg": 28.1, "lower_grain's_directions": {"x": "[001]", "y": "[1-40]"}, "r²SCAN_lattice_constants_A": [4.124, 4.124, 4.124], "in_series": ["symmetric tilt about [001], at 28.1° (the tilt angle, which is 0° on (100))"]}, "boundary_energy_J_m2": {"r²SCAN": 0.421, "PBEsol": 0.566, "RPBE": 0.352}, "work_of_separation_J_m2": {"r²SCAN": 1.73, "PBEsol": 1.92, "RPBE": 1.0}, "agreement": "The methods agree on the sign of the boundary's energy, and span 51% of r²SCAN's value. The methods agree on the sign of the work of separation, and span 53% of r²SCAN's value.", "r²SCAN_plain_faces": {"about": "r²SCAN relaxed the perfect crystal's slab, 14 Å thick or more and in its smallest repeat, at the flat cut on this plane that the potential found weakest. Where the grains' planes differ, it's the mean of their two slabs. The work to those faces is the work of that cleaving less the boundary's energy.", "work_of_cleaving_the_perfect_crystal_J_m2": 2.2, "work_of_separation_to_those_faces_J_m2": 1.78}, "r²SCAN_form": {"about": "A bond joins atoms within 3.52 Å. An atom is disturbed if its nearest shells, of twelve or more atoms, lie, as a root mean square, over a tenth of the shortest bond from their places in either grain. A hole's radius is the distance from its middle to the nearest nucleus. Counts are for one boundary.", "excess_volume_A3_per_A2": 0.34, "repeat_in_coincidence_cells": 2, "repeat's_area_A2": 70.1, "the_boundary's_plane_is": "no mirror or glide plane", "disturbed_atoms_per_nm2": 28.5, "net_bonds_missing_per_nm2": 17.1, "bonds_cut_in_separation_per_nm2": 49.9, "shortest_distances_A": {"bicrystal": {"Au–Au": 2.7}, "bulk": {"Au–Au": 2.92}}, "roomiest_hole's_radius_A": {"bicrystal": 2.32, "bulk": 2.06}}, "r²SCAN_sites": {"about": "The 12 most disturbed of the boundary's unlike sites, and then the bulk's.", "columns": ["element", "height_over_the_boundary_A", "in_each_repeat", "bonds", "shortest_bond_A", "mean_bond_A", "voronoi_volume_A3", "bader_charge_e"], "rows": [["Au", -0.53, 1, 10, 2.72, 2.9, 19.0, -0.02], ["Au", -0.51, 1, 10, 2.73, 2.91, 19.0, -0.01], ["Au", 0.29, 1, 10, 2.7, 2.87, 18.1, -0.03], ["Au", 1.28, 1, 10, 2.81, 2.94, 19.8, 0.01], ["Au", 0.75, 1, 11, 2.78, 2.91, 17.9, -0.02], ["Au", 0.66, 1, 11, 2.78, 2.89, 17.5, -0.02], ["Au", 0.6, 1, 12, 2.8, 3.03, 19.5, 0.01], ["Au", 0.63, 1, 12, 2.8, 3.02, 19.3, 0.02], ["Au", 1.47, 1, 10, 2.7, 2.94, 19.8, 0.0], ["Au", 2.18, 1, 11, 2.75, 2.89, 17.6, -0.02], ["Au", 2.17, 1, 11, 2.75, 2.88, 17.6, -0.02], ["Au", -2.0, 1, 10, 2.75, 2.9, 19.1, 0.0], ["Au", "bulk", null, 12, 2.92, 2.92, 17.5, 0.0]]}, "r²SCAN_other_forms": [{"repeat_in_coincidence_cells": 1, "boundary_energy_J_m2": 0.453, "excess_volume_A3_per_A2": 0.37}, {"repeat_in_coincidence_cells": 2, "boundary_energy_J_m2": 0.454, "excess_volume_A3_per_A2": 0.37}], "r²SCAN_structure": {"about": "The relaxed bicrystal, in Cartesian Å. One boundary lies at z = 13.10, and the other at about 0.", "cell": [[8.249, 0.0, 0.0], [2.062, 8.503, 0.0], [0.0, 0.0, 26.196]], "atoms": ["Au 5.15 3.98 0.29", "Au 7.36 7.89 0.60", "Au 2.95 7.92 0.63", "Au 7.20 1.68 0.66", "Au 3.09 1.62 0.75", "Au 9.29 5.96 1.28", "Au 5.15 6.41 1.47", "Au 7.24 4.14 2.17", "Au 3.06 4.12 2.18", "Au 1.00 2.06 2.56", "Au 5.17 2.09 2.60", "Au 7.21 0.01 2.89", "Au 3.08 0.14 3.09", "Au 7.24 6.65 3.41", "Au 3.07 6.64 3.41", "Au 5.15 4.67 4.05", "Au 9.27 4.62 4.06", "Au 7.22 2.57 4.56", "Au 3.08 2.60 4.58", "Au 5.19 0.56 5.02", "Au 0.99 0.57 5.04", "Au 9.28 7.10 5.47", "Au 5.15 7.11 5.53", "Au 7.21 5.12 6.01", "Au 3.10 5.12 6.02", "Au 5.16 3.09 6.53", "Au 1.02 3.10 6.56", "Au 3.11 1.09 7.02", "Au 7.20 1.07 7.04", "Au 3.09 7.58 7.54", "Au 7.22 7.60 7.54", "Au 9.28 5.63 7.98", "Au 5.15 5.61 8.07", "Au 7.16 3.58 8.50", "Au 3.15 3.58 8.51", "Au 1.02 1.55 9.01", "Au 5.16 1.60 9.12", "Au 5.18 8.15 9.50", "Au 9.25 8.12 9.54", "Au 7.22 6.05 10.05", "Au 3.10 6.06 10.09", "Au 1.03 4.02 10.30", "Au 5.15 4.07 10.64", "Au 3.10 2.07 11.10", "Au 7.21 2.09 11.11", "Au 1.01 0.23 11.60", "Au 5.18 0.36 11.84", "Au 5.21 6.79 11.87", "Au 9.25 6.72 11.94", "Au 2.50 4.31 12.57", "Au 7.82 4.33 12.58", "Au 5.16 4.52 13.39", "Au 2.95 0.61 13.70", "Au 7.36 0.58 13.73", "Au 3.12 6.83 13.76", "Au 7.22 6.88 13.85", "Au 1.02 2.54 14.37", "Au 5.16 2.09 14.57", "Au 3.07 4.37 15.26", "Au 7.25 4.38 15.27", "Au 9.31 6.44 15.66", "Au 5.14 6.41 15.70", "Au 3.10 8.50 15.98", "Au 7.23 8.36 16.19", "Au 3.07 1.85 16.50", "Au 7.25 1.86 16.51", "Au 5.16 3.83 17.15", "Au 1.04 3.88 17.16", "Au 3.09 5.93 17.66", "Au 7.23 5.91 17.68", "Au 5.13 7.94 18.12", "Au 9.32 7.94 18.14", "Au 1.03 1.40 18.57", "Au 5.16 1.39 18.62", "Au 3.11 3.38 19.11", "Au 7.21 3.38 19.12", "Au 5.15 5.41 19.62", "Au 9.29 5.41 19.65", "Au 7.20 7.41 20.12", "Au 3.11 7.43 20.14", "Au 7.22 0.92 20.64", "Au 3.10 0.90 20.64", "Au 1.03 2.87 21.08", "Au 5.16 2.89 21.16", "Au 3.15 4.93 21.60", "Au 7.16 4.92 21.61", "Au 9.29 6.96 22.11", "Au 5.15 6.91 22.21", "Au 5.14 0.35 22.59", "Au 1.06 0.38 22.63", "Au 3.09 2.45 23.15", "Au 7.21 2.44 23.19", "Au 9.28 4.49 23.40", "Au 5.16 4.43 23.74", "Au 7.21 6.44 24.19", "Au 3.10 6.41 24.21", "Au 9.30 8.27 24.70", "Au 5.14 8.14 24.94", "Au 5.10 1.71 24.96", "Au 1.06 1.78 25.03", "Au 7.82 4.20 25.67", "Au 2.49 4.17 25.68"]}, "run_times": ["search for the boundary's low forms, on the learned potential NEP89 (in LAMMPS) and the learned potential PET-MAD, 2 runs: 283 to 297 s each on 16 vCPUs (AMD EPYC, Intel Xeon).", "r²SCAN relaxation of the bulk, in our DFT code (1 atoms): 11 s on 16 vCPUs (AMD EPYC).", "r²SCAN relaxation of one form of the boundary, with single points of it and of the perfect crystal, in our DFT code, 9 runs (50 to 102 atoms): 241 to 1,074 s each on 16 vCPUs (AMD EPYC, AMD EPYC 9755, Intel Xeon, Intel Xeon 6975P-C).", "r²SCAN single points of the bicrystal and the perfect crystal, in our DFT code (102 atoms): 2,093 s on 32 vCPUs (Intel Xeon).", "search for the weakest cut, on the learned potential PET-MAD (102 atoms): 131 s on 16 vCPUs (AMD EPYC).", "r²SCAN relaxation and single point of the cleaved cell, in our DFT code, 2 runs (102 atoms): 1,041 to 1,098 s each on 32 vCPUs (Intel Xeon).", "PBEsol relaxation of the bulk, in our DFT code (1 atoms): 11 s on 16 vCPUs (AMD EPYC).", "PBEsol single points of the bicrystal and the perfect crystal, in our DFT code (102 atoms): 36 s on one H100.", "PBEsol single point of the cleaved cell, in our DFT code (102 atoms): 25 s on one H100.", "RPBE relaxation of the bulk, in our DFT code (1 atoms): 11 s on 16 vCPUs (AMD EPYC).", "RPBE single points of the bicrystal and the perfect crystal, in our DFT code (102 atoms): 49 s on one H100.", "RPBE single point of the cleaved cell, in our DFT code (102 atoms): 26 s on one H100.", "r²SCAN single points of the bicrystal and the perfect crystal, in our DFT code, 2 runs (50 to 100 atoms): 27 to 45 s each on one H100.", "search for the perfect crystal's weakest flat cut, on the learned potential PET-MAD (28 atoms): 33 s on 8 vCPUs (AMD EPYC).", "r²SCAN relaxation and single point of the cleaved cell, in our DFT code (28 atoms): 23 s on one H100."]}